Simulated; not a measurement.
{"step": "SiHF* → SiH* + F*", "face": "C54-TiSi₂(111)", "about": "Part of a network of reactions for the thermal atomic layer deposition of TiSi2 on itself. The slab was cut from the crystal at rev-vdW-DF2's lattice (a = 4.805, b = 8.267, c = 8.541 Å), and is 6.9 Å thick, with its lowest 42% of atoms held and Si outermost. In rev-vdW-DF2 it had the lowest surface energy of 26 endings of 9 low-index faces that aren't polar, each in its smallest cell, at chemical potentials midway between those of the film's equilibria with its two neighbouring solids. In rev-vdW-DF2's tests of this slab with Cl, CO and an adatom, a finer k-mesh than the energies' moved an energy of adsorption by up to 0.01 eV (1.1%), a wider cell (where the site was the same) by 0.006 eV (0.5%), and more held layers by 0.04 eV (3.5%), where the percentages are of those energies' mean size. The film is taken to be this form of the crystal, though it may grow in another, or be amorphous.", "method": "Plane-wave PAW DFT in our DFT code. rev-vdW-DF2 made the structures and vibrations, from starts that learned potentials proposed, and r²SCAN+rVV10, optB88-vdW and RPBE are single points on those structures. optB88-vdW is close kin to rev-vdW-DF2, so their agreement shows little, and RPBE has no dispersion, so it binds large fragments too weakly. A star marks what is adsorbed. Each fragment is alone in its cell on a clean face, where a film that grows is crowded and rough. Energies are electronic, with no zero-point energy unless they say so. The slab is Ti24Si48, with its lowest 30 atoms held, in a cell of 1.36 nm² by 22.5 Å, with a dipole correction. Its k-mesh is 2×2 shifted for structures and 3×3 for energies, which are extrapolated from a Gaussian smearing of 0.2 eV. Each energy had a search for lower electronic states. rev-vdW-DF2's also tested for a magnet, and the other methods have spin only where it found one. Wavenumbers are with the slab held still, so by the reduced mass the stretch of a bond to one of its atoms is too low, by up to about half where that atom is much the lighter. Reactants and products are each at their lowest found, and apart, from runs that aren't among those timed here. Atoms count as bonded within 1.22 times the sum of their covalent radii plus 0.1 Å, and hollows of different stacking aren't told apart.", "search": "The learned potential PET-MAD began 18 scans and 40 guesses with the bonds half made, and refined the lowest, which it also tried at 24 other places. Another learned potential climbed from 32 copies of the lowest tops. DFT tried 4 of the lowest paths, and a lower one may exist. Moves between sites and conformers are taken to be faster than the step. One calculator jumped between all these structures, which is the likely cause of any warning on its trajectory's energy.", "known_errors": ["Against 15 barriers of small molecules on Ru, Rh, Ir and NiAl, derived from measurements (three are those of functionals that match molecular beams, one of them RPBE), the mean absolute error was 0.41 eV (46% of the mean size) in rev-vdW-DF2, 0.50 (55%) in r²SCAN+rVV10, 0.35 (39%) in optB88-vdW and 0.16 (18%) in RPBE. On average rev-vdW-DF2 put the 7 from the gas 0.56 eV (77%) too low, the 5 splittings on the surface 0.29 eV (31%) too low and the 3 recombinations 0.28 eV (22%) too high. In rev-vdW-DF2, 29 differences between them of over 0.2 eV (0.87 on average) were 58% off, and 86% had the right sign. So rev-vdW-DF2 missed our pass mark (0.2 eV and 25%, with differences under 50% off and 85% right in sign). RPBE met it. Trends between faces are barely tested. No measured case had a halogen, a precursor or a large ligand, or was on Mo or a silicide.", "A random 162 steps were searched again on PET-MAD alone, about three times as hard and from another seed. In rev-vdW-DF2 its top was over 0.1 eV lower (about 14% of a typical barrier) in 24, and that much higher in 11. Only 10 of the lower ones were converged saddles that lead to the products, and those were at most 0.5 eV lower.", "As a test of the program alone, VASP made r²SCAN+rVV10 single points on the same structures for 1099 steps of smaller fragments without spin. Its barriers differed from our DFT code's by a mean 0.004 eV (0.6% of their mean size), and by at most 0.03."], "outcome": "The top is a saddle that was converged on DFT's forces, with a negative curvature along its mode. DFT relaxations from its two sides gave the structures before and after it. Those could stop at 0.05 eV/Å, so either may be a shelf and no true minimum.", "top_above_the_reactants_eV": {"rev-vdW-DF2": 0.77, "r²SCAN+rVV10": 0.93, "optB88-vdW": 0.8, "RPBE": 1.01, "range": "0.24 eV, 27% of their mean size (0.16 eV without RPBE)"}, "reaction_energy_eV": {"rev-vdW-DF2": 0.28, "r²SCAN+rVV10": 0.4, "optB88-vdW": 0.34, "RPBE": 0.29, "range": "0.12 eV, 37% of their mean size (0.12 eV without RPBE)", "signs": "agree"}, "rates": {"about": "By transition-state theory, at kT/h over the highest in free energy of the top and the two sides, with no tunnelling, diffusion or count of equivalent paths. Where two fragments meet, a constant is per site, and is to be multiplied by both coverages. The adsorbate's atoms vibrate harmonically on a rigid slab, with imaginary modes and those under 50 cm⁻¹ raised to that, which understates the entropy of what is loosely bound.", "°C": [200, 300, 400], "forward": {"rev-vdW-DF2_zero_point_change_to_the_top_eV": -0.03, "rev-vdW-DF2_prefactor_over_the_top_at_300_°C_per_s": "1.3e+12", "log10_rate_constant_per_s": {"rev-vdW-DF2": [4.2, 5.6, 6.6], "r²SCAN+rVV10": [2.5, 4.2, 5.4], "optB88-vdW": [3.8, 5.3, 6.3], "RPBE": [1.6, 3.4, 4.8], "range": [2.6, 2.2, 1.8], "range_without_RPBE": [1.7, 1.4, 1.2]}}, "backward": {"rev-vdW-DF2_zero_point_change_to_the_top_eV": -0.01, "rev-vdW-DF2_prefactor_over_the_top_at_300_°C_per_s": "2.7e+12", "log10_rate_constant_per_s": {"rev-vdW-DF2": [7.3, 8.2, 8.8], "r²SCAN+rVV10": [6.9, 7.9, 8.6], "optB88-vdW": [7.6, 8.5, 9.1], "RPBE": [4.8, 6.2, 7.1], "range": [2.8, 2.3, 2.0], "range_without_RPBE": [0.7, 0.6, 0.5]}}}, "in_rev-vdW-DF2": {"apart": {"SiHF*": "Si to 2 Si and 1 Ti", "F*": "F to 1 Si", "SiH*": "Si to 3 Si and 2 Ti"}, "along_the_path": {"before": {"eV_against_the_top_on_the_structures_mesh": -0.11, "parting_F1–Si2_Å": 1.77, "bonded": "F to 1 Ti; Si to 1 Si and 3 Ti"}, "top": {"eV_against_the_top_on_the_structures_mesh": 0.0, "parting_F1–Si2_Å": 2.15, "bonded": "F to 1 Ti; Si to 2 Si and 3 Ti"}, "after": {"eV_against_the_top_on_the_structures_mesh": -0.18, "parting_F1–Si2_Å": 2.93, "bonded": "F to 1 Ti; Si to 2 Si and 3 Ti"}}, "at_the_top": {"bonds_to_the_slab_Å": {"F1–Ti(s)": [1.96], "Si2–Si(s)": [2.39, 2.74], "Si2–Ti(s)": [2.54, 2.85, 2.92]}, "own_bonds_Å": {"F1–Si2": 2.15, "Si2–H3": 1.49}, "bader_charge_e": -0.64, "bader_charges_e": {"F1": -0.77, "Si2": 0.73, "H3": -0.61}, "work_function_eV": {"clean": 4.68, "with_it": 4.77}, "d_band_centre_of_the_bonded_atoms_when_clean_eV": 1.1, "largest_move_of_a_slab_atom_Å": 1.26, "wavenumbers_cm-1": "172i 126 154 253 260 396 539 687 2127", "structure_Å": "F1 0.00 0.00 1.07; Si2 1.65 1.23 0.45; H3 2.19 0.99 1.82; Ti(s) -0.57 -0.22 -0.79; Ti(s) 2.36 0.44 -1.87; Ti(s) 2.22 3.60 -1.02; Si(s) 4.06 2.01 -0.58; Si(s) 0.10 3.05 0.34"}}, "notes_on_the_results": {"doubts": ["The top moves an atom of the slab by 1.26 Å, so it doesn't simply lie on the face as that was cut."]}, "run_times": ["a search for a fragment's poses with the learned potential PET-MAD (75 atoms): 115 s on 16 vCPUs (AMD EPYC).", "a search for a step's saddles with the learned potential PET-MAD (75 atoms): 362 s on 16 vCPUs (AMD EPYC).", "rev-vdW-DF2 search for a saddle and its ends in our DFT code, with the learned potential PET-MAD choosing the steps, 2 runs (75 atoms): 340 to 798 s each on 16 vCPUs (AMD EPYC).", "rev-vdW-DF2 relaxation of a slab in our DFT code (72 atoms): 25 s on 16 vCPUs (AMD EPYC).", "rev-vdW-DF2 single point on a slab in our DFT code, with a search for lower electronic states, 3 runs (72 to 75 atoms): 15 to 275 s each on 16 vCPUs (AMD EPYC).", "r²SCAN+rVV10 single point on a slab in our DFT code, with a search for lower electronic states, 2 runs (72 to 75 atoms): 68 to 110 s each on 16 vCPUs (AMD EPYC).", "optB88-vdW single point on a slab in our DFT code, with a search for lower electronic states, 2 runs (72 to 75 atoms): 23 to 69 s each on 16 vCPUs (AMD EPYC).", "RPBE single point on a slab in our DFT code, with a search for lower electronic states, 2 runs (72 to 75 atoms): 31 to 34 s each on 16 vCPUs (AMD EPYC).", "searches for saddles and their ends with a learned potential, and not DFT (75 atoms): 17 s on one shared H100.", "rev-vdW-DF2 force constants of an adsorbate by finite differences in our DFT code (75 atoms): 241 s on 16 vCPUs (AMD EPYC)."]}